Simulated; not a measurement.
{"formula": "MgGe(PO4)2", "space_group": "C2/m", "property": "dielectric response", "method": {"name": "r²SCAN perturbation theory, at 0 K", "program": "dft", "known_error": "In our tests against measurements, in r²SCAN, electronic permittivities of main-group and closed-shell compounds were typically 4% too high (65 crystals), and static ones under 20 were 4% off (85, mostly measured at room temperature)."}, "notes": ["The indices and the reflectance, at normal incidence, hold well below the gap and above the vibrations, and the polarisability is by Clausius and Mossotti's relation. A single permittivity is a mean over directions, and the single index and the reflectance follow from the mean electronic permittivity. The principal indices are listed lowest first, and the birefringence is their spread.", "Tensors have x along a and y in the plane of a and b, and a Born tensor is that of the atom at its site's listed position, with a row for each direction of the field. An element's sites are numbered in the structure's order.", "The listed frequencies are harmonic, at Γ and transverse, with each degenerate set given once. Stability away from Γ wasn't calculated.", "The remaining notes are on the crystal's structure and ground state.", "The gap in r²SCAN is typically 20 to 30% too narrow, by our tests."], "structure": {"cell": {"a": 7.677, "b": 5.141, "c": 6.363, "beta": 91.11}, "sites": [["Mg", "2a", 0, 0, 0], ["Ge", "2c", 0, 0, 0.5], ["P", "4i", 0.3489, 0, 0.2656], ["O", "4i", 0.2349, 0, 0.4608], ["O", "4i", 0.2527, 0, 0.0609], ["O", "8j", 0.0312, 0.2522, 0.7204]], "relaxed_in": "r²SCAN", "starting_structure": "a calculated one, made by putting other elements into a structure from the Materials Project or the Crystallography Open Database and relaxing it with the learned potential PET-OMat"}, "values": {"static_permittivity": 8.46, "electronic_permittivity": 2.91, "ionic_permittivity": 5.55, "refractive_index": 1.7, "principal_refractive_indices": [1.682, 1.712, 1.72], "birefringence": 0.038, "reflectance_below_the_gap": 0.068, "electronic_polarisability_Å3_per_formula_unit": 11.6, "static_permittivity_tensor": [[6.27, 0, -0.13], [0, 11.2, 0], [-0.13, 0, 7.87]], "electronic_permittivity_tensor": [[2.92, 0, 0.04], [0, 2.96, 0], [0.04, 0, 2.84]], "born_charges_e": [{"site": "Mg", "mean": 2.29, "tensor": [[2.24, 0, -0.21], [0, 2.08, 0], [0.26, 0, 2.55]]}, {"site": "Ge", "mean": 4.21, "tensor": [[4.34, 0, 0.64], [0, 4.55, 0], [-0.45, 0, 3.73]]}, {"site": "P", "mean": 3.66, "tensor": [[3.69, 0, -0.45], [0, 3.99, 0], [0.41, 0, 3.29]]}, {"site": "O1", "mean": -1.69, "tensor": [[-2.32, 0, 0.85], [0, -1.15, 0], [0.57, 0, -1.6]]}, {"site": "O2", "mean": -1.54, "tensor": [[-1.64, 0, -0.35], [0, -1.16, 0], [-0.57, 0, -1.82]]}, {"site": "O3", "mean": -1.84, "tensor": [[-1.51, -0.76, -0.13], [-0.78, -2.5, -0.3], [-0.16, -0.34, -1.51]]}], "infrared_active_frequencies_cm-1": [157, 200, 218, 222, 272, 301, 333, 416, 454, 491, 505, 557, 558, 675, 903, 947, 1059, 1200], "permittivity_that_each_adds": [0.41, 0.43, 0.62, 0.63, 0.38, 1.13, 0.38, 0.22, 0.13, 0.03, 0.21, 0.12, 0.01, 0.11, 0.36, 0.1, 0.17, 0.12], "other_optical_frequencies_cm-1": [203, 204, 280, 282, 357, 425, 459, 502, 557, 565, 681, 875, 937, 1038, 1250], "highest_polar_longitudinal_frequency_cm-1": 1286}, "ground_state": {"method": "r²SCAN", "program": "dft", "energy_above_hull_meV_per_atom": 29, "magnetic_order": "none"}, "notes_on_the_results": {"notes": ["Of the 5.55 that the ions add to the mean permittivity, 1.13 comes from the vibration at 301 cm⁻¹ (kinetic energy 63% O and 32% Ge), 0.63 from that at 222 cm⁻¹ (52% O, 23% Ge and 21% Mg) and 0.62 from that at 218 cm⁻¹ (54% Mg, 23% Ge and 16% O). The lowest vibration that adds 0.1 or more is at 157 cm⁻¹ (81% Mg and 13% Ge), and adds 0.41. The polar vibrations' mean frequency, weighted by what each adds and taken over inverse squares, is 266 cm⁻¹.", "The lowest optical vibration's kinetic energy is 81% Mg and 13% Ge, and the highest one's 59% O and 41% P.", "The structure's symmetry forbids piezoelectricity."]}, "run_times": {"this_property": ["r²SCAN DFPT Γ-point phonons, permittivity and Born charges with their ground state (12 atoms, 75 k-points, further k-points of its own for the field's response): 24 s on 16 vCPUs (Intel Xeon)."]}}